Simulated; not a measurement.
{"formula": "La2CrIr3As4", "space_group": "P-4m2", "property": "electric field gradients and quadrupole couplings", "method": {"name": "r²SCAN", "program": "dft", "known_error": "These runs use the DFT code's usual PAW data, as the ground state did."}, "notes": ["The gradients are for atoms at rest. Vzz is the tensor's principal value of largest size. A coupling is the size of eQVzz/h, for the isotope's tabulated quadrupole moment Q (Stone, IAEA, INDC(NDS)-0833, 2021). A site's number counts its element's sites in the structure's order.", "Spin–orbit coupling is left out, which can move the gradients at and beside Ir. In our tests it moved some heavy elements' by next to nothing, and Bi's in Bi₂Se₃ by over half.", "The gradients are those of the magnetic state, whose order, uneven filling of the orbitals or slight distortion can give a site a gradient or an asymmetry that the structure's symmetry forbids. Where it makes a site's atoms differ, the largest is given. An NQR line leaves out the hyperfine field of that order, which would split it.", "The gradient at Ir depends on how its open d shell is filled, which spin–orbit coupling, left out here, can change. In our tests on four salts of Fe with nearly degenerate d orbitals, the splittings were mostly 1.6 to 3 times too large.", "The remaining notes are on the crystal's structure and ground state.", "r²SCAN puts the magnetic metals Cr, Fe and Co too low in energy beside many of their compounds, so one that has been made can seem unstable, most of all where that element is among its competing phases.", "r²SCAN can give a metal moments that are too large, or that the real one lacks, and can choose the wrong order."], "caution": "Some of these results are doubtful; see the notes after them.", "structure": {"cell": {"a": 4.339, "c": 10.087}, "sites": [["La", "2g", 0, 0.5, 0.2588], ["Cr", "1a", 0, 0, 0], ["Ir", "1b", 0.5, 0.5, 0], ["Ir", "2g", 0, 0.5, 0.6137], ["As", "1c", 0.5, 0.5, 0.5], ["As", "1d", 0, 0, 0.5], ["As", "2g", 0, 0.5, 0.862]], "relaxed_in": "r²SCAN", "starting_structure": "a calculated one from the Alexandria database"}, "values": {"sites": {"La": {"Vzz_1e21_V_per_m2": -1.37, "asymmetry": 0.87, "isotope": "139La", "quadrupole_coupling_size_MHz": 6.83, "highest_NQR_line_MHz": 1.34}, "Cr": {"Vzz_1e21_V_per_m2": -2.5, "asymmetry": 0.0, "isotope": "53Cr", "quadrupole_coupling_size_MHz": 9.07, "highest_NQR_line_MHz": 4.54}, "Ir1": {"Vzz_1e21_V_per_m2": -9.68, "asymmetry": 0.0, "Vzz_axis": "along c", "isotope": "191Ir", "quadrupole_coupling_size_MHz": 191, "highest_NQR_line_MHz": 95.5}, "Ir2": {"Vzz_1e21_V_per_m2": -7.16, "asymmetry": 0.73, "Vzz_axis": "along c (towards a neighbouring As)", "isotope": "191Ir", "quadrupole_coupling_size_MHz": 141, "highest_NQR_line_MHz": 76.7}, "As1": {"Vzz_1e21_V_per_m2": -6.27, "asymmetry": 0.0, "isotope": "75As", "quadrupole_coupling_size_MHz": 47.1, "highest_NQR_line_MHz": 23.6}, "As2": {"Vzz_1e21_V_per_m2": -6.26, "asymmetry": 0.0, "isotope": "75As", "quadrupole_coupling_size_MHz": 47.1, "highest_NQR_line_MHz": 23.5}, "As3": {"Vzz_1e21_V_per_m2": -6.1, "asymmetry": 0.53, "isotope": "75As", "quadrupole_coupling_size_MHz": 45.9, "highest_NQR_line_MHz": 24.0}}}, "ground_state": {"method": "r²SCAN", "program": "dft", "energy_above_hull_meV_per_atom": 82, "magnetic_order": "antiferromagnetic"}, "notes_on_the_results": {"notes": ["By Löwdin's projections in the DFT code, Ir1's d orbitals hold 8.11 electrons, and dxy + dx²−y² − (dxz + dyz)/2 − dz² is −0.12, with z along the axis of Vzz; Ir2's d orbitals hold 8.09 electrons, and dxy + dx²−y² − (dxz + dyz)/2 − dz² is −0.15, with z along the axis of Vzz. These counts move charge from anions to cations, so they compare only between sites with like neighbours, and to about 0.03 electron. A positive imbalance makes Vzz more positive, but uneven p orbitals, which aren't counted, often outweigh it.", "The gradient at Ir1 and Ir2 is less sure than the known error says.", "At La, Cr, As1, As2 and As3, a coarser mesh of k-points may change the gradient by up to a quarter, or by 0.04 × 10²¹ V/m² where it is small.", "Where the asymmetry is near 1, Vzz's sign and axis say little."]}, "run_times": {"this_property": ["r²SCAN single point with electric field gradients (20 atoms, 484 k-points, spin-polarised): 63 s on 16 vCPUs (AMD EPYC).", "r²SCAN single point with electric field gradients on a coarser k-mesh as a check (20 atoms, 256 k-points, spin-polarised): 2.2 min on 4 vCPUs (Intel Xeon).", "r²SCAN single point (20 atoms, 256 k-points, spin-polarised): 2.3 min on 16 vCPUs (Intel Xeon).", "Together these used 63 vCPU-minutes."]}}